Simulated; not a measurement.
{"material": "amorphous SiO₂/largely crystalline HfO₂ with an oxide layer of 50% Ba and 50% La, at 3.6×10¹⁴ cations/cm²", "family": "thinner and thicker dipole layers between amorphous silica and largely crystalline hafnia", "design": {"dopant": "La", "codopant": "Ba", "share": 50, "cations": 4}, "added_cations_1e14_per_cm2": {"Ba": 1.81, "La": 1.81}, "method": "Learned potentials made this structure. NEP89 quenched the two films, and PET-MAD relaxed them, and then, with every mass set to 25 u, melted the middle of the stack at 5000 K, held it at 3200 K for 4.5 ps, cooled it to 1400 K in 9 ps and then to 100 K, and relaxed it. r²SCAN at 500 eV (PAW, Γ point, dipole correction) then relaxed it for up to 12 steps, towards 0.12 eV/Å. Atoms tagged 0 stayed where the potentials put them, and those tagged 2 moved as one body. The undoped stacks' and crystalline oxides' values were calculated beforehand in the DFT code, with the same PAW files. A threshold shift is the vacuum step of a blank, which is the same stack with a layer of HfO₂, less this stack's. The blank's layer has as many cations as this one. What HSE06 adds to the blank is taken from a blank with eight. No cell was tested for whether bonds still join the silica to the hafnia.", "check_against_measurements": "At this dose the method failed its check. With La, Al and Y, mean shifts from the blank were 0.165 V off, where predicting no shift gives 0.166, though the three came out in the measured order. From the stack with no layer, which wasn't the check's zero, they were 0.05 V off. The measured values were interpolated or scaled from other doses, and the other elements and quantities are unchecked at this one. No measured shift was compared for Ba. Measured with La alone, in other stacks: −55 mV for each 10¹⁴/cm² (Suarez-Segovia et al., IEEE Electron Device Letters), and −0.35 V from a cap of unknown dose (Sato et al., VLSI Symposium 2008).", "limits": "There is no silicon channel, gate metal or fixed charge, and the layer was put at the interface by hand. The potentials have no explicit long-range electrostatics. PET-MAD's energies favour large dipoles more than r²SCAN's do, so it probably exaggerates differences between layers. The slab's free faces can set its gap. The melt's height is fixed by an assumed volume for each oxide, which the added thickness mostly repeats.", "note": "This is one small glass. Its step scatters from glass to glass by 0.6 to 1.2 V, depending on the layer, so only the mean of many is a prediction. A state's shares are as the DFT code divides it among the atoms, and another division would give other shares.", "zero_of_the_shifts": "The blank only adds HfO₂ to HfO₂, which should shift nothing, yet its vacuum step lies 0.21 ± 0.05 V from that of the stack with no layer, for an unknown cause. So the zero of these shifts is unsure by about that much, and those from the blank were mostly more negative than the measured ones.", "threshold_shift_of_all_cells_V": {"mean": -0.642, "standard_error": 0.069, "cells": 128, "mean_from_the_stack_with_no_layer": -0.429}, "r2SCAN": {"vacuum_step_hafnia_less_silica_eV": -0.732, "slab_gap_eV": 4.464, "highest_filled_state_shares": {"O": 0.95, "Si": 0.0, "Hf": 0.04, "La": 0.0, "Ba": 0.0}, "lowest_empty_state_shares": {"O": 0.44, "Si": 0.01, "Hf": 0.51, "La": 0.02, "Ba": 0.02}, "threshold_shift_V": 0.072, "largest_force_left_eV_per_angstrom": 0.035, "dopants": {"Ba": {"effective_coordination_number": 6.88, "oxygen_bond_angstrom": 2.816, "share_of_its_oxygens_on_Si": 0.44, "share_of_its_oxygens_on_Hf": 0.69}, "La": {"effective_coordination_number": 4.87, "oxygen_bond_angstrom": 2.373, "share_of_its_oxygens_on_Si": 0.55, "share_of_its_oxygens_on_Hf": 0.82}}, "Si_O_Si_bridges": 42, "oxygens_on_one_Si": 12, "O_O_bonds": 0}, "structure_from_the_learned_potentials": {"cell_angstrom": [10.5, 10.5, 28.0], "elements": "O O Si O O Si O O O O Si Si O Si O O Si Si Si O Si O O O Si Si O O O O Si Si O O O O Si O O O O O Si O Si Si O Si O O O O Si O O O O O O O O Si O Si Si Si O O Si O O O O O Hf O O O O O O Hf Hf Hf Hf O Hf Hf O O O O O O O Hf O Hf O O O O O O Hf O Hf Hf O O Hf O Hf O O O O O Hf Hf Hf O O Hf O O O Hf O O O Hf Hf O O Hf O O O O Hf Hf O O La Ba O Ba O La O O O", "tags": "100111001101111001110010100101000110100000010100001100010110011111110101211221212111122111112222212112211222112221221111111122221112212212112222111111111", "positions_angstrom": [[1.764, 4.464, 9.6], [4.109, 6.675, 7.509], [1.584, 4.051, 8.033], [0.319, 8.501, 13.35], [9.084, 3.944, 12.204], [2.085, 3.406, 10.768], [2.352, 7.379, 5.756], [8.678, 5.124, 7.65], [4.644, 0.299, 10.163], [4.228, 1.14, 12.635], [1.629, 8.667, 6.477], [8.437, 5.484, 12.083], [1.478, 6.331, 12.236], [1.875, 8.765, 9.706], [8.079, 9.742, 12.746], [1.655, 8.47, 8.103], [7.398, 9.168, 8.566], [4.228, 7.905, 11.758], [7.93, 0.127, 11.411], [5.404, 3.932, 11.189], [3.836, 0.393, 6.334], [2.869, 3.189, 7.565], [5.893, 9.458, 14.52], [0.127, 3.354, 7.868], [6.342, 5.069, 14.235], [7.943, 5.652, 6.286], [7.91, 9.407, 5.466], [0.622, 8.42, 10.704], [6.96, 10.434, 7.646], [4.992, 6.583, 11.192], [5.672, 6.67, 7.929], [6.789, 10.482, 6.025], [5.194, 10.15, 5.784], [2.039, 10.407, 9.732], [7.839, 0.549, 15.102], [5.534, 3.272, 6.691], [0.383, 7.46, 12.065], [0.074, 8.82, 5.989], [6.182, 8.06, 8.625], [6.534, 6.389, 6.598], [7.602, 4.289, 5.413], [2.514, 9.981, 6.082], [3.943, 3.288, 6.335], [3.175, 8.215, 10.507], [9.007, 8.393, 6.192], [7.494, 9.688, 14.309], [3.984, 0.674, 7.94], [2.973, 6.073, 6.503], [8.116, 2.613, 7.316], [3.692, 1.853, 5.581], [8.866, 3.31, 9.73], [2.942, 2.23, 10.05], [9.042, 3.619, 8.164], [3.614, 4.779, 5.681], [7.008, 1.477, 5.38], [4.879, 5.247, 13.575], [8.846, 6.849, 5.639], [2.821, 3.867, 12.094], [7.657, 5.644, 13.468], [8.65, 8.45, 7.79], [5.913, 5.393, 8.897], [3.359, 0.826, 9.407], [6.589, 0.992, 11.661], [9.529, 2.826, 11.109], [5.149, 0.243, 11.667], [5.857, 5.338, 10.557], [9.462, 6.696, 11.902], [9.126, 1.264, 11.43], [7.038, 2.917, 6.15], [7.852, 9.748, 10.035], [1.665, 5.462, 7.255], [5.29, 9.149, 11.876], [0.681, 5.788, 22.613], [9.685, 2.064, 18.872], [3.245, 4.271, 18.266], [8.322, 7.529, 20.604], [5.601, 0.533, 20.8], [9.667, 7.279, 16.98], [8.366, 2.277, 22.559], [2.561, 0.136, 14.881], [0.676, 2.288, 22.618], [4.083, 9.376, 15.273], [2.981, 7.777, 18.514], [0.412, 5.58, 17.091], [4.63, 3.166, 12.932], [0.674, 9.29, 22.62], [7.074, 4.028, 22.186], [5.673, 6.287, 17.312], [1.769, 1.359, 17.552], [6.423, 3.415, 14.092], [4.474, 4.671, 16.887], [3.32, 3.098, 14.5], [8.322, 4.026, 20.601], [8.366, 9.274, 22.565], [5.601, 4.033, 20.796], [1.824, 7.539, 22.191], [0.351, 0.536, 20.802], [2.018, 2.091, 15.583], [3.072, 7.544, 20.604], [10.328, 10.08, 16.394], [0.644, 2.699, 11.157], [8.322, 0.525, 20.606], [5.601, 7.536, 20.798], [4.092, 2.363, 18.888], [0.138, 0.23, 18.207], [0.349, 7.538, 20.804], [4.486, 2.284, 21.085], [7.072, 7.529, 22.189], [3.597, 7.912, 13.278], [4.348, 6.046, 18.976], [1.822, 0.538, 22.194], [8.371, 5.773, 22.559], [9.737, 2.283, 21.088], [7.44, 2.649, 17.229], [5.925, 2.282, 22.613], [3.117, 9.29, 22.564], [0.396, 2.151, 14.575], [4.43, 0.17, 16.78], [8.464, 3.821, 18.367], [10.213, 8.374, 15.354], [3.368, 0.513, 18.436], [0.99, 6.655, 15.459], [3.914, 7.793, 16.636], [8.41, 7.348, 18.514], [3.072, 4.036, 20.6], [3.122, 5.788, 22.554], [3.119, 2.291, 22.562], [9.739, 5.782, 21.087], [7.222, 5.534, 18.357], [6.764, 8.032, 17.717], [4.36, 9.275, 19.032], [9.735, 9.285, 21.091], [7.07, 0.528, 22.191], [9.504, 4.218, 16.686], [5.928, 5.782, 22.61], [4.489, 5.785, 21.082], [9.711, 5.652, 18.947], [0.351, 4.033, 20.802], [1.919, 6.049, 18.348], [9.401, 9.267, 18.947], [1.826, 4.036, 22.189], [4.484, 9.286, 21.089], [5.924, 9.281, 22.617], [3.072, 0.542, 20.607], [2.642, 5.7, 14.01], [6.919, 0.226, 17.896], [1.793, 9.447, 18.493], [1.29, 0.374, 12.622], [6.515, 5.81, 15.623], [8.54, 2.671, 15.088], [7.434, 5.589, 10.852], [8.333, 8.45, 14.914], [1.801, 3.945, 16.821]]}, "structure_after_r2SCAN": {"cell_angstrom": [10.5, 10.5, 28.0], "elements": "O O Si O O Si O O O O Si Si O Si O O Si Si Si O Si O O O Si Si O O O O Si Si O O O O Si O O O O O Si O Si Si O Si O O O O Si O O O O O O O O Si O Si Si Si O O Si O O O O O Hf O O O O O O Hf Hf Hf Hf O Hf Hf O O O O O O O Hf O Hf O O O O O O Hf O Hf Hf O O Hf O Hf O O O O O Hf Hf Hf O O Hf O O O Hf O O O Hf Hf O O Hf O O O O Hf Hf O O La Ba O Ba O La O O O", "tags": "100111001101111001110010100101000110100000010100001100010110011111110101211221212111122111112222212112211222112221221111111122221112212212112222111111111", "positions_angstrom": [[1.81, 4.389, 9.61], [4.109, 6.675, 7.509], [1.584, 4.051, 8.033], [0.523, 8.172, 13.318], [9.214, 3.835, 12.176], [2.171, 3.301, 10.745], [2.352, 7.379, 5.756], [8.678, 5.124, 7.65], [4.869, 0.25, 10.076], [4.254, 0.905, 12.523], [1.629, 8.667, 6.477], [8.528, 5.346, 11.987], [1.638, 6.105, 12.039], [1.99, 8.653, 9.696], [8.296, 9.508, 12.669], [1.655, 8.47, 8.103], [7.398, 9.168, 8.566], [4.326, 7.718, 11.687], [8.043, -0.001, 11.43], [5.5, 3.758, 11.112], [3.836, 0.393, 6.334], [2.869, 3.189, 7.565], [6.1, 9.064, 14.364], [0.127, 3.354, 7.868], [6.585, 4.686, 14.148], [7.943, 5.652, 6.286], [7.91, 9.407, 5.466], [0.747, 8.293, 10.691], [6.96, 10.434, 7.646], [5.092, 6.372, 11.249], [5.672, 6.67, 7.929], [6.789, 10.482, 6.025], [5.194, 10.15, 5.784], [2.231, 10.276, 9.837], [8.039, 0.131, 15.087], [5.534, 3.272, 6.691], [0.531, 7.23, 11.972], [0.074, 8.82, 5.989], [6.182, 8.06, 8.625], [6.534, 6.389, 6.598], [7.602, 4.289, 5.413], [2.514, 9.981, 6.082], [3.943, 3.288, 6.335], [3.294, 8.002, 10.412], [9.007, 8.393, 6.192], [7.7, 9.315, 14.222], [3.984, 0.674, 7.94], [2.973, 6.073, 6.503], [8.116, 2.613, 7.316], [3.692, 1.853, 5.581], [8.926, 3.204, 9.716], [3.055, 2.154, 10.025], [9.042, 3.619, 8.164], [3.614, 4.779, 5.681], [7.008, 1.477, 5.38], [5.062, 4.935, 13.697], [8.846, 6.849, 5.639], [2.96, 3.714, 12.06], [7.673, 5.552, 13.316], [8.65, 8.45, 7.79], [5.913, 5.393, 8.897], [3.497, 0.744, 9.444], [6.687, 0.795, 11.79], [9.629, 2.712, 11.078], [5.257, 0.054, 11.608], [5.946, 5.18, 10.525], [9.587, 6.522, 11.793], [9.203, 1.167, 11.438], [7.038, 2.917, 6.15], [7.906, 9.713, 10.013], [1.665, 5.462, 7.255], [5.378, 8.961, 11.745], [1.012, 5.234, 22.5], [10.008, 1.535, 18.776], [3.553, 3.754, 18.171], [8.652, 6.975, 20.491], [5.932, -0.021, 20.686], [9.86, 6.72, 16.835], [8.696, 1.723, 22.446], [2.794, -0.232, 14.791], [1.007, 1.734, 22.505], [4.289, 8.951, 15.134], [3.322, 7.266, 18.371], [0.692, 5.083, 17.015], [4.768, 2.894, 12.852], [1.005, 8.736, 22.506], [7.404, 3.474, 22.073], [6.038, 5.66, 17.219], [2.052, 0.829, 17.451], [6.676, 3.072, 13.794], [4.776, 4.102, 16.776], [3.466, 2.747, 14.395], [8.652, 3.472, 20.488], [8.696, 8.72, 22.452], [5.931, 3.479, 20.683], [2.154, 6.985, 22.077], [0.682, -0.018, 20.689], [2.23, 1.69, 15.512], [3.402, 6.99, 20.49], [10.586, 9.566, 16.309], [0.742, 2.564, 11.116], [8.652, -0.029, 20.493], [5.931, 6.982, 20.685], [4.402, 1.825, 18.778], [0.448, -0.307, 18.121], [0.68, 6.984, 20.69], [4.816, 1.73, 20.972], [7.403, 6.975, 22.076], [3.717, 7.721, 13.21], [4.681, 5.51, 18.846], [2.152, -0.016, 22.08], [8.701, 5.219, 22.446], [10.067, 1.729, 20.974], [7.703, 2.153, 17.192], [6.255, 1.728, 22.5], [3.448, 8.736, 22.45], [0.577, 1.754, 14.545], [4.72, -0.32, 16.667], [8.8, 3.272, 18.299], [10.394, 7.893, 15.278], [3.664, -0.008, 18.318], [1.204, 6.179, 15.362], [4.122, 7.328, 16.442], [8.692, 6.817, 18.421], [3.403, 3.482, 20.487], [3.453, 5.234, 22.441], [3.45, 1.737, 22.449], [10.069, 5.228, 20.974], [7.528, 4.982, 18.328], [7.044, 7.449, 17.589], [4.682, 8.745, 18.907], [10.065, 8.731, 20.978], [7.401, -0.026, 22.077], [9.813, 3.678, 16.612], [6.259, 5.228, 22.497], [4.82, 5.231, 20.968], [10.033, 5.135, 18.837], [0.681, 3.479, 20.689], [2.235, 5.554, 18.221], [9.722, 8.698, 18.835], [2.157, 3.482, 22.075], [4.815, 8.732, 20.976], [6.254, 8.727, 22.504], [3.402, -0.012, 20.494], [2.799, 5.45, 13.85], [7.183, -0.317, 17.761], [2.102, 8.91, 18.385], [1.375, 0.098, 12.605], [7.032, 5.01, 15.636], [8.69, 2.29, 15.042], [7.543, 5.411, 10.737], [8.529, 8.047, 14.778], [2.061, 3.432, 16.793]]}, "run_times": ["melt and quench of 2 cells with the learned potential PET-MAD, 64 runs (153 atoms): 1,863 to 4,908 s each on 4 vCPUs (AMD EPYC, Intel Xeon).", "r²SCAN relaxation, 128 runs (153 atoms): 119 to 816 s each on 16 vCPUs (AMD EPYC, Intel Xeon).", "HSE06 single point, 4 runs (153 atoms): 329 to 444 s each on 16 vCPUs (AMD EPYC)."]}